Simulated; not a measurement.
{"formula": "Rb2WOCl5", "space_group": "I4mm", "property": "electric field gradients and quadrupole couplings", "method": {"name": "r²SCAN+U+rVV10 (U = 3 eV on W)", "program": "dft", "known_error": "In our tests on 74 crystals, none a known magnet or with a U, 83 quadrupole couplings lay typically 10% from the measured ones, but small ones can be far off, and in four salts with nearly degenerate d orbitals Fe's Mössbauer splittings were mostly 1.6 to 3 times too large."}, "notes": ["The gradients are for atoms at rest. Vzz is the tensor's principal value of largest size. A coupling is the size of eQVzz/h, for the isotope's tabulated quadrupole moment Q (Stone, IAEA, INDC(NDS)-0833, 2021). A site's number counts its element's sites in the structure's order.", "Spin–orbit coupling is left out, which can move the gradients at and beside W. In our tests it moved some heavy elements' by next to nothing, and Bi's in Bi₂Se₃ by over half.", "We haven't compared a gradient at W with measurement, so the known error doesn't cover it.", "The gradients are those of the magnetic state, whose order, uneven filling of the orbitals or slight distortion can give a site a gradient or an asymmetry that the structure's symmetry forbids. Where it makes a site's atoms differ, the largest is given. An NQR line leaves out the hyperfine field of that order, which would split it.", "The remaining notes are on the crystal's structure and ground state.", "The magnetic orders were compared without spin–orbit coupling, which is strong on W, and can change which is lowest.", "r²SCAN+U+rVV10 can choose the wrong magnetic order, or give one to a crystal that really has none.", "A U can give moments to a compound with one d electron that really has none, as it does the metal SrVO₃, and VO₂, whose ions really pair."], "caution": "The crystal's structure or ground state is in some doubt; see the notes after the results.", "values": {"sites": {"Rb": {"Vzz_1e21_V_per_m2": 2.23, "asymmetry": 0.34, "isotope": "87Rb", "quadrupole_coupling_size_MHz": 7.19, "highest_NQR_line_MHz": 3.66}, "W": {"Vzz_1e21_V_per_m2": -12.5, "asymmetry": 0.0}, "O": {"Vzz_1e21_V_per_m2": -5.58, "asymmetry": 0.0, "isotope": "17O", "quadrupole_coupling_size_MHz": 3.45, "highest_NQR_line_MHz": 1.04}, "Cl1": {"Vzz_1e21_V_per_m2": 6.34, "asymmetry": 0.0, "Vzz_axis": "along c (towards a neighbouring W)", "isotope": "35Cl", "quadrupole_coupling_size_MHz": 12.5, "highest_NQR_line_MHz": 6.26}, "Cl2": {"Vzz_1e21_V_per_m2": 13.2, "asymmetry": 0.09, "Vzz_axis": "towards a neighbouring W", "isotope": "35Cl", "quadrupole_coupling_size_MHz": 26.1, "highest_NQR_line_MHz": 13.1}}}, "structure": {"cell": {"a": 6.98, "c": 9.671}, "sites": [["Rb", "4b", 0, 0.5, 0], ["W", "2a", 0, 0, 0.2283], ["O", "2a", 0, 0, 0.0518], ["Cl", "2a", 0, 0, 0.4902], ["Cl", "8c", 0.2426, 0.2426, 0.2513]], "relaxed_in": "r²SCAN+U+rVV10 (U = 3 eV on W)", "starting_structure": "a calculated one from the Alexandria database"}, "ground_state": {"method": "r²SCAN+U+rVV10", "program": "dft", "energy_above_hull_meV_per_atom": 0, "magnetic_order": "antiferromagnetic"}, "notes_on_the_results": {"notes": ["By Löwdin's projections, Cl1's p orbital along the axis of Vzz holds 1.79 electrons, and the two across it 1.91 each on average; Cl2's p orbital along the axis of Vzz holds 1.67 electrons, and the two across it 1.92 each on average. These counts move charge from anions to cations, so they compare only between sites with like neighbours, and to about 0.03 electron. In our tests such counts followed large changes of a gradient, but not always those of about 10%.", "The remaining notes are on the crystal's structure and ground state.", "The electrons with a U may settle in several states, and this is the lowest that a search found in this cell.", "The gap in r²SCAN+U+rVV10 may be too narrow, but a U on Mo or W can also open a gap in a crystal that is really a metal."]}, "run_times": {"this_property": ["r²SCAN+U+rVV10 single point with electric field gradients (18 atoms, 96 k-points, spin-polarised): 66 s on 16 vCPUs (Intel Xeon).", "r²SCAN+U+rVV10 single point (18 atoms, 96 k-points, spin-polarised): 97 s on 16 vCPUs (Intel Xeon).", "Together these used 43 vCPU-minutes."]}}